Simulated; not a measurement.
{"layers_of": "CO", "formula": "CO", "series": "Only the coverage changes.", "face": "NbSi₂(10-12)", "about": "Part of a network of reactions for the thermal atomic layer deposition of NbSi2 on itself. The slab was cut from the crystal at rev-vdW-DF2's lattice (a = 4.810, c = 6.607 Å), and is 7.6 Å thick, with its lowest 52% of atoms held and Si outermost. In rev-vdW-DF2 it had the lowest surface energy, by only 1 to 3%, of 24 endings of 6 low-index faces that aren't polar, each in its smallest cell, at chemical potentials midway between those of the film's equilibria with its two neighbouring solids. In rev-vdW-DF2's tests of this slab with Cl, CO and an adatom, a finer k-mesh than the energies' moved an energy of adsorption by up to 0.006 eV (0.5%), a wider cell (where the site was the same) by 0.01 eV (1.0%), and more held layers by 0.03 eV (2.5%), where the percentages are of those energies' mean size.", "method": "Plane-wave PAW DFT in our DFT code. rev-vdW-DF2 made the structures and vibrations, from starts that learned potentials proposed, and r²SCAN+rVV10, optB88-vdW and RPBE are single points on those structures. optB88-vdW is close kin to rev-vdW-DF2, so their agreement shows little. RPBE has no dispersion, so it binds large fragments too weakly, to the slab and to each other. A star marks what is adsorbed. Energies are electronic, with no zero-point energy unless they say so. PET-MAD ran with D3 dispersion. The slab is Nb27Si60, with its lowest 45 atoms held, in a cell of 1.53 nm² by 25 Å, with a dipole correction. Its k-mesh is 2×2 shifted for structures and 3×3 shifted for energies, which are extrapolated from a Gaussian smearing of 0.2 eV. Each energy had a search for lower electronic states. rev-vdW-DF2's also tested for a magnet, and the other methods have spin only where it found one. Each layer is the lowest that was found with every copy whole and touching the slab, and with no atom of the slab over about 1.8 Å from its site. It has to repeat with the cell, so an order that doesn't fit is missed. Copies may not come within bonding distance, of about 1.25 single bonds, except by metal, Si or B atoms, or as bare P. Nothing here tests a layer against breaking up, or against a compound of the film.", "known_errors": ["Against 9 binding energies of H, O and small molecules on Ru, Rh and Ir, derived from measurements, the mean absolute error was 0.33 eV (29% of the mean size) in rev-vdW-DF2, 0.49 (43%) in r²SCAN+rVV10, 0.33 (29%) in optB88-vdW and 0.29 (25%) in RPBE. In rev-vdW-DF2, all of them were too strong. RPBE's error is mostly that of NH₃ and two alkanes, which it binds too weakly or not at all. In rev-vdW-DF2, 7 differences between them of over 0.2 eV (0.61 on average) were 25% off, and 100% had the right sign. So rev-vdW-DF2 missed our pass mark (0.2 eV and 25%, with differences under 50% off and 85% right in sign). Trends between faces are barely tested. No measured case had a halogen, a precursor or a large ligand, or was on Mo or a compound.", "Against the 7 densest layers seen in vacuum on Ru and Rh, the mean absolute error was 0.10 of a layer (17% of the mean size) in rev-vdW-DF2, 0.14 (23%) in r²SCAN+rVV10, 0.10 (17%) in optB88-vdW and 0.08 (14%) in RPBE. Ours end where one more molecule binds by under 30 kT, partly at assumed temperatures, and Cl's and Br's were 56% and 31% too dense in rev-vdW-DF2, though slow sticking may limit the measured ones. Against 2 measured falls of binding with coverage on Ru, the mean absolute error was 0.18 eV (41% of the mean size) in rev-vdW-DF2, 0.15 (34%) in r²SCAN+rVV10, 0.18 (40%) in optB88-vdW and 0.07 (16%) in RPBE. So rev-vdW-DF2 met our pass mark (20% in the layers, and 0.2 eV and 50% in the falls). No measured case was of a large ligand, or on Mo or a compound.", "For 42 random fragments and faces, a search twice as long from another seed differed by 0.010 eV a copy on average over 216 counts (4% of their mean change with coverage), and 0.24 at worst, where no atom of the slab had moved by over 0.8 Å. Where one had, it was 0.037 eV a copy on average over 69 counts (11% of their mean change with coverage), and 0.23 at worst.", "In 54 random cases with no spin in the narrower cells, VASP's r²SCAN+rVV10 gave the changes in a copy's mean energy with coverage within 0.011 eV of this program's on average (2.4% of their mean size), and 0.05 eV at worst."], "search": "At each count the learned potential PET-MAD began 80 to 112 relaxations, of ordered and random arrangements and of changes to the lowest. Another learned potential also ranked the lowest, with short anneals. DFT relaxed up to 7 of each count, and a lower one may exist.", "reaction": "CO(g) → CO*", "how_to_read": "A further copy's energy is the mean for those added since the row before. Structures have z from the clean slab's highest atom. Only the last listed copy vibrates, with everything else still, and it needn't be a typical one.", "clean_face_in_rev-vdW-DF2": {"sides_Å": [[14.34, 0.0], [-4.66, 10.7]], "repeats_of_its_smallest_cell": 3, "work_function_eV": 4.98, "highest_atoms_Å": "Si 5.95 6.00 -2.35; Si 2.73 2.43 -2.35; Si 9.18 9.56 -2.35; Si 8.94 4.89 -1.90; Si 5.71 1.33 -1.90; Si -2.18 8.46 -1.90; Si 10.46 1.90 -1.39; Si 2.58 9.04 -1.39; Si -0.65 5.47 -1.39; Nb 6.76 8.52 -1.57; Nb 3.54 4.95 -1.57; Nb 0.31 1.38 -1.57; Nb 6.58 3.77 -1.20; Nb 3.36 0.20 -1.20; Nb 9.81 7.34 -1.20; Nb 7.97 0.89 -0.74; Nb 0.08 8.02 -0.74; Nb 11.19 4.45 -0.74; Si 12.27 0.23 -0.66; Si 4.38 7.36 -0.66; Si 1.15 3.80 -0.66; Si 7.43 6.20 -0.40; Si 4.20 2.64 -0.40; Si -3.68 9.77 -0.40; Si 4.93 9.74 -0.03; Si 1.70 6.17 -0.03; Si 12.81 2.60 -0.03; Si 8.92 3.30 0.00; Si 1.03 10.43 0.00; Si -2.19 6.86 0.00"}, "layers": [{"copies": 1, "per_nm²": 0.7, "each_further_copy_eV": {"rev-vdW-DF2": -1.41, "r²SCAN+rVV10": -1.46, "optB88-vdW": -1.37, "RPBE": -1.02, "range": "0.44 eV, 33% of their mean size (0.09 eV without RPBE)", "signs": "agree"}, "in_rev-vdW-DF2": {"copies_by_their_bonds": {"C to 1 Nb": 1}, "bonds_to_the_slab_Å": {"C–Nb": "2.13"}, "mean_bader_charge_e": -0.37, "work_function_eV": 5.03, "largest_move_of_a_slab_atom_Å": 0.09, "the_last_copy's_wavenumbers_cm-1": "44 68 345 381 404 1946", "structure_Å": "C 7.77 1.16 1.43; O 7.67 1.29 2.58"}}, {"copies": 3, "per_nm²": 2.0, "each_further_copy_eV": {"rev-vdW-DF2": -1.33, "r²SCAN+rVV10": -1.37, "optB88-vdW": -1.3, "RPBE": -0.92, "range": "0.45 eV, 37% of their mean size (0.07 eV without RPBE)", "signs": "agree"}, "mean_of_all_copies_eV": {"rev-vdW-DF2": -1.36, "r²SCAN+rVV10": -1.4, "optB88-vdW": -1.32, "RPBE": -0.95}, "in_rev-vdW-DF2": {"copies_by_their_bonds": {"C to 1 Nb": 3}, "bonds_to_the_slab_Å": {"C–Nb": "2.13"}, "to_the_nearest_other_copy_Å": "3.29 to 4.96", "mean_bader_charge_e": -0.37, "work_function_eV": 5.17, "largest_move_of_a_slab_atom_Å": 0.16, "the_last_copy's_wavenumbers_cm-1": "65 78 346 399 410 1926", "structure_Å": "C 0.02 8.19 1.46; O -0.02 8.28 2.61; C 8.04 1.13 1.46; O 8.06 1.24 2.61; C 6.30 3.88 1.04; O 6.15 3.95 2.18"}}, {"copies": 6, "per_nm²": 3.9, "each_further_copy_eV": {"rev-vdW-DF2": -1.29, "r²SCAN+rVV10": -1.33, "optB88-vdW": -1.25, "RPBE": -0.74, "range": "0.59 eV, 51% of their mean size (0.08 eV without RPBE)", "signs": "agree"}, "mean_of_all_copies_eV": {"rev-vdW-DF2": -1.32, "r²SCAN+rVV10": -1.37, "optB88-vdW": -1.29, "RPBE": -0.84}, "in_rev-vdW-DF2": {"copies_by_their_bonds": {"C to 1 Nb": 5, "C to 1 Nb and 2 Si; O to 1 Nb and 1 Si": 1}, "bonds_to_the_slab_Å": {"C–Nb": "2.12 to 2.28", "C–Si": "1.85 to 1.89", "O–Nb": "2.32", "O–Si": "1.83"}, "to_the_nearest_other_copy_Å": "2.87 to 3.31", "mean_bader_charge_e": -0.69, "work_function_eV": 5.33, "largest_move_of_a_slab_atom_Å": 0.5, "the_last_copy_is_bonded": "C to 1 Nb and 2 Si; O to 1 Nb and 1 Si", "the_last_copy's_wavenumbers_cm-1": "292 390 427 493 717 994", "structure_Å": "C 9.45 7.42 1.04; O 9.28 7.48 2.19; C 6.28 3.89 1.05; O 6.13 3.95 2.20; C 11.17 4.65 1.45; O 11.13 4.75 2.60; C 8.05 1.12 1.46; O 8.07 1.25 2.60; C -1.56 10.97 1.00; O -1.69 11.02 2.15; C 13.37 1.02 0.26; O 14.61 0.47 0.55"}}, {"copies": 9, "per_nm²": 5.9, "each_further_copy_eV": {"rev-vdW-DF2": -1.17, "r²SCAN+rVV10": -1.26, "optB88-vdW": -1.13, "RPBE": -0.47, "range": "0.79 eV, 78% of their mean size (0.13 eV without RPBE)", "signs": "agree"}, "mean_of_all_copies_eV": {"rev-vdW-DF2": -1.27, "r²SCAN+rVV10": -1.33, "optB88-vdW": -1.23, "RPBE": -0.72}, "in_rev-vdW-DF2": {"copies_by_their_bonds": {"C to 1 Nb": 6, "C to 1 Nb and 2 Si; O to 1 Nb and 1 Si": 3}, "bonds_to_the_slab_Å": {"C–Nb": "2.11 to 2.29", "C–Si": "1.83 to 1.87", "O–Nb": "2.31", "O–Si": "1.83"}, "to_the_nearest_other_copy_Å": "2.79 to 3.44", "mean_bader_charge_e": -1.03, "work_function_eV": 5.38, "largest_move_of_a_slab_atom_Å": 0.36, "the_last_copy_is_bonded": "C to 1 Nb and 2 Si; O to 1 Nb and 1 Si", "the_last_copy's_wavenumbers_cm-1": "295 394 440 476 743 1024", "structure_Å": "C -0.01 8.33 1.43; O -0.08 8.51 2.57; C 7.87 1.20 1.43; O 7.80 1.38 2.57; C 6.22 4.18 0.96; O 6.06 4.39 2.09; C 9.45 7.75 0.96; O 9.29 7.95 2.09; C 3.00 0.62 0.96; O 2.84 0.82 2.10; C 11.10 4.77 1.43; O 11.03 4.94 2.57; C 5.45 8.10 0.27; O 6.70 7.58 0.54; C 2.22 4.54 0.27; O 3.47 4.01 0.54; C 13.33 0.97 0.27; O 14.59 0.44 0.54"}}, {"copies": 10, "per_nm²": 6.5, "each_further_copy_eV": {"rev-vdW-DF2": -0.34, "r²SCAN+rVV10": -0.38, "optB88-vdW": -0.36, "RPBE": 0.04, "range": "0.42 eV, 150% of their mean size (0.04 eV without RPBE)", "signs": "differ, but only by RPBE's"}, "mean_of_all_copies_eV": {"rev-vdW-DF2": -1.18, "r²SCAN+rVV10": -1.23, "optB88-vdW": -1.15, "RPBE": -0.64}, "in_rev-vdW-DF2": {"copies_by_their_bonds": {"C to 1 Nb": 6, "C to 1 Nb and 2 Si; O to 1 Nb and 1 Si": 3, "C to 1 Si": 1}, "bonds_to_the_slab_Å": {"C–Nb": "2.11 to 2.29", "C–Si": "1.83 to 1.93", "O–Nb": "2.31 to 2.32", "O–Si": "1.82 to 1.83"}, "to_the_nearest_other_copy_Å": "2.79 to 3.49", "mean_bader_charge_e": -0.97, "work_function_eV": 5.31, "largest_move_of_a_slab_atom_Å": 0.48, "the_last_copy_is_bonded": "C to 1 Si", "the_last_copy's_wavenumbers_cm-1": "52 59 257 290 316 1977", "structure_Å": "C 0.00 8.32 1.43; O -0.06 8.49 2.58; C 7.86 1.21 1.43; O 7.78 1.39 2.57; C 6.24 4.19 0.96; O 6.08 4.40 2.09; C 9.45 7.79 0.95; O 9.29 8.01 2.08; C 2.98 0.65 0.96; O 2.81 0.87 2.09; C 10.99 4.84 1.40; O 10.86 5.06 2.53; C 5.45 8.11 0.27; O 6.71 7.58 0.54; C 2.23 4.54 0.27; O 3.49 4.02 0.54; C 13.33 1.00 0.27; O 14.58 0.44 0.54; C -0.56 3.49 1.95; O -0.21 4.18 2.81"}}, {"copies": 12, "per_nm²": 7.8, "each_further_copy_eV": {"rev-vdW-DF2": -0.49, "r²SCAN+rVV10": -0.56, "optB88-vdW": -0.49, "RPBE": -0.04, "range": "0.52 eV, 132% of their mean size (0.07 eV without RPBE)", "signs": "agree"}, "mean_of_all_copies_eV": {"rev-vdW-DF2": -1.06, "r²SCAN+rVV10": -1.12, "optB88-vdW": -1.04, "RPBE": -0.54}, "in_rev-vdW-DF2": {"copies_by_their_bonds": {"C to 1 Nb": 6, "C to 1 Nb and 2 Si; O to 1 Nb and 1 Si": 3, "C to 1 Si": 3}, "bonds_to_the_slab_Å": {"C–Nb": "2.10 to 2.30", "C–Si": "1.83 to 1.92", "O–Nb": "2.31 to 2.32", "O–Si": "1.82 to 1.83"}, "to_the_nearest_other_copy_Å": "2.74 to 3.16", "mean_bader_charge_e": -0.89, "work_function_eV": 5.27, "largest_move_of_a_slab_atom_Å": 0.48, "the_last_copy_is_bonded": "C to 1 Si", "the_last_copy's_wavenumbers_cm-1": "60 98 327 349 401 1981", "structure_Å": "C 0.23 8.45 1.36; O 0.31 8.68 2.50; C 2.23 4.55 0.26; O 3.49 4.02 0.54; C 5.45 8.14 0.26; O 6.70 7.58 0.54; C 7.74 1.27 1.40; O 7.61 1.51 2.52; C 6.23 4.23 0.95; O 6.07 4.45 2.08; C 5.91 10.67 1.93; O 6.28 11.38 2.76; C -0.58 3.53 1.94; O -0.22 4.23 2.78; C 3.02 0.61 0.97; O 2.86 0.80 2.10; C 9.39 7.84 0.93; O 9.19 8.11 2.05; C 10.77 4.46 1.38; O 10.52 4.48 2.52; C 13.35 1.00 0.26; O 14.60 0.46 0.54; C -2.20 6.97 1.85; O -2.19 7.12 2.99"}}, {"copies": 15, "per_nm²": 9.8, "each_further_copy_eV": {"rev-vdW-DF2": -0.5, "r²SCAN+rVV10": -0.55, "optB88-vdW": -0.46, "RPBE": 0.12, "range": "0.67 eV, 164% of their mean size (0.09 eV without RPBE)", "signs": "differ, but only by RPBE's"}, "mean_of_all_copies_eV": {"rev-vdW-DF2": -0.95, "r²SCAN+rVV10": -1.01, "optB88-vdW": -0.92, "RPBE": -0.41}, "in_rev-vdW-DF2": {"copies_by_their_bonds": {"C to 1 Nb": 6, "C to 1 Si": 3, "C to 1 Nb and 2 Si; O to 1 Nb and 1 Si": 3, "C to 2 Si": 2, "C to 1 Nb and 1 Si": 1}, "bonds_to_the_slab_Å": {"C–Nb": "2.07 to 2.29", "C–Si": "1.82 to 2.24", "O–Nb": "2.31 to 2.37", "O–Si": "1.81 to 1.83"}, "to_the_nearest_other_copy_Å": "2.45 to 3.04", "mean_bader_charge_e": -0.86, "work_function_eV": 5.49, "largest_move_of_a_slab_atom_Å": 0.59, "the_last_copy_is_bonded": "C to 2 Si", "the_last_copy's_wavenumbers_cm-1": "129 169 287 437 441 1733", "structure_Å": "C 11.43 5.43 1.42; O 11.42 5.73 2.55; C 7.96 1.23 1.43; O 7.93 1.38 2.58; C -0.40 3.40 1.99; O 0.03 4.02 2.86; C 5.96 10.15 2.05; O 6.33 10.15 3.13; C 13.38 0.98 0.25; O 14.60 0.38 0.58; C 6.09 3.67 0.88; O 5.88 3.60 2.02; C 9.25 7.86 0.82; O 9.00 8.12 1.93; C 0.13 7.63 1.40; O 0.09 7.41 2.54; C 2.96 0.89 0.86; O 2.73 1.21 1.95; C 5.50 -0.33 1.87; O 5.30 -0.30 3.00; C 2.25 4.58 0.24; O 3.50 4.04 0.51; C -2.57 8.70 1.21; O -2.50 8.88 2.38; C 5.46 8.11 0.24; O 6.66 7.51 0.58; C 10.97 3.03 1.16; O 10.82 2.38 2.12; C 8.40 5.00 1.24; O 8.40 5.14 2.41"}}, {"copies": 18, "per_nm²": 11.7, "each_further_copy_eV": {"rev-vdW-DF2": -0.13, "r²SCAN+rVV10": -0.13, "optB88-vdW": -0.1, "RPBE": 0.33, "range": "0.46 eV, 267% of their mean size (0.03 eV without RPBE)", "signs": "differ, but only by RPBE's"}, "mean_of_all_copies_eV": {"rev-vdW-DF2": -0.81, "r²SCAN+rVV10": -0.86, "optB88-vdW": -0.79, "RPBE": -0.29}, "in_rev-vdW-DF2": {"copies_by_their_bonds": {"C to 1 Nb": 7, "C to 1 Si": 6, "C to 2 Si": 3, "C to 1 Nb and 1 Si": 2}, "bonds_to_the_slab_Å": {"C–Nb": "2.08 to 2.11", "C–Si": "1.85 to 2.41"}, "to_the_nearest_other_copy_Å": "2.38 to 2.89", "mean_bader_charge_e": -0.54, "work_function_eV": 5.61, "largest_move_of_a_slab_atom_Å": 0.53, "the_last_copy_is_bonded": "C to 1 Si", "the_last_copy's_wavenumbers_cm-1": "101 132 316 336 403 1990", "structure_Å": "C 3.98 8.73 0.83; O 3.31 8.65 1.83; C 8.23 1.29 1.32; O 8.36 1.53 2.46; C 6.79 3.91 1.05; O 6.91 4.01 2.20; C 0.07 8.11 1.39; O 0.03 8.15 2.55; C 6.61 7.79 0.58; O 6.52 7.59 1.74; C 2.31 6.51 2.15; O 2.20 6.37 3.28; C 4.05 2.54 1.43; O 3.94 2.44 2.57; C -1.69 10.51 0.98; O -1.85 10.33 2.12; C 10.69 4.24 1.34; O 10.42 4.15 2.47; C 12.75 2.20 1.93; O 12.57 2.25 3.06; C 9.12 10.03 0.89; O 8.94 10.10 2.06; C 4.31 5.28 0.56; O 4.57 5.44 1.69; C -2.23 6.59 1.84; O -2.29 6.54 2.98; C 0.96 1.74 0.51; O 1.15 1.86 1.66; C 9.44 7.18 0.97; O 9.26 7.12 2.12; C 0.64 4.81 0.86; O -0.07 4.55 1.81; C 5.87 10.35 2.00; O 6.03 10.48 3.12; C 1.15 10.66 1.79; O 1.23 10.88 2.91"}}, {"copies": 21, "per_nm²": 13.7, "mean_of_all_copies_eV": {"rev-vdW-DF2": -0.6, "r²SCAN+rVV10": -0.64, "optB88-vdW": -0.56, "RPBE": -0.01}, "in_rev-vdW-DF2": {"copies_by_their_bonds": {"C to 1 Nb": 6, "C to 1 Nb and 1 Si": 6, "C to 2 Si": 5, "C to 1 Si": 4}, "bonds_to_the_slab_Å": {"C–Nb": "2.05 to 2.23", "C–Si": "1.89 to 2.41"}, "to_the_nearest_other_copy_Å": "2.20 to 2.66", "mean_bader_charge_e": -0.55, "work_function_eV": 6.08, "largest_move_of_a_slab_atom_Å": 1.04, "the_last_copy_is_bonded": "C to 2 Si", "the_last_copy's_wavenumbers_cm-1": "187 237 330 461 536 1656", "structure_Å": "C 9.44 7.34 0.86; O 9.31 7.39 2.01; C 3.09 0.11 0.95; O 3.02 0.14 2.10; C 6.06 4.08 0.77; O 5.86 4.20 1.91; C 3.29 4.22 0.63; O 3.13 4.05 1.79; C 6.91 8.31 0.73; O 6.96 8.34 1.90; C 1.15 1.75 0.42; O 1.34 1.93 1.57; C -2.71 8.53 1.27; O -2.76 8.58 2.44; C 5.13 1.56 1.21; O 5.13 1.71 2.38; C 8.40 4.90 1.23; O 8.46 4.97 2.41; C 7.92 1.71 1.43; O 7.88 1.99 2.55; C 11.57 5.45 1.34; O 11.50 5.55 2.51; C 0.60 9.13 1.40; O 0.75 9.38 2.54; C 10.75 3.28 1.18; O 10.55 2.83 2.24; C -0.42 7.18 1.45; O -0.59 6.98 2.58; C 3.38 10.02 0.91; O 3.41 9.28 1.82; C 5.86 10.59 1.99; O 5.90 10.86 3.10; C 13.09 2.14 2.16; O 13.24 2.38 3.26; C 2.19 6.45 1.98; O 2.15 6.65 3.11; C 4.77 6.78 1.35; O 4.97 6.64 2.47; C 13.81 -0.47 0.82; O 13.72 -0.21 2.00; C 0.03 4.06 0.82; O 0.26 4.61 1.87"}}], "denser_layers": "With 22 copies DFT's relaxations left no such layer: a copy rose out of contact with the slab (2 starts); two copies came within bonding distance (2 starts). Beyond 18 in the cell further copies are unbound against CO(g) in every method, so those rows are forced packings. A real layer may saturate well before that, or take up more by rebuilding the face further.", "lower_structures": ["In rev-vdW-DF2, with 21 in the cell, a start in which two copies came within bonding distance ended 2.22 eV a cell lower, so that layer is at best metastable."], "whether_the_methods_agree_on_further_copies": {"margin_eV": 0.05, "on_each_member's_sign": {"agree": 4, "disagree": 2, "too_close_to_tell": 2}, "on_each_pair's_order": {"agree": 25, "disagree": 1, "too_close_to_tell": 2}}, "doubts": ["Some of these results are doubtful; see the notes after them."], "notes_on_the_results": {"doubts": ["With 21 in the cell, atoms of the slab move by up to 1.0 Å, which the listed structures don't show. So those energies include a lifting of atoms or a rebuilding of the face, which wasn't searched for itself. They can lie several eV a cell above the lowest, so no further copy's energy is listed between such a row and the next."]}, "run_times": ["a search for a fragment's layers with the learned potential PET-MAD (141 atoms): 3,993 s on 16 vCPUs (AMD EPYC).", "anneals by molecular dynamics, and relaxations with a learned potential, and not DFT, 10 runs (89 to 131 atoms): 106 to 185 s each on one shared H100.", "relaxations with a learned potential, and not DFT, 10 runs (89 to 131 atoms): 1 to 7 s each on one shared H100.", "rev-vdW-DF2 relaxation of a slab in our DFT code, 44 runs (87 to 131 atoms): 33 to 941 s each on 16 vCPUs (AMD EPYC, Intel Xeon).", "rev-vdW-DF2 single point on a slab in our DFT code, with a search for lower electronic states, 11 runs (87 to 129 atoms): 16 to 432 s each on 16 vCPUs (AMD EPYC).", "r²SCAN+rVV10 single point on a slab in our DFT code, with a search for lower electronic states, 10 runs (87 to 129 atoms): 89 to 280 s each on 16 vCPUs (AMD EPYC, Intel Xeon).", "optB88-vdW single point on a slab in our DFT code, with a search for lower electronic states, 10 runs (87 to 129 atoms): 48 to 92 s each on 16 vCPUs (AMD EPYC).", "RPBE single point on a slab in our DFT code, with a search for lower electronic states, 10 runs (87 to 129 atoms): 24 to 81 s each on 16 vCPUs (AMD EPYC).", "rev-vdW-DF2 force constants of an adsorbate by finite differences in our DFT code, 9 runs (89 to 129 atoms): 214 to 434 s each on 16 vCPUs (AMD EPYC)."]}